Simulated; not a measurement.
{"formula": "ZrSe2", "space_group": "P-3m1", "property": "point defect", "of": {"defect": "F on Se's site"}, "method": {"name": "HSE06 supercell at one k-point, with the atoms held where r²SCAN+rVV10 left them after a search in PBEsol, and corrected for its size", "program": "VASP 6.6.1, with our DFT code for the band gap and the permittivities, and pydefect 0.10.1 for the correction", "known_error": "Twenty donors' levels were 0.13 eV from measured ones on average, but the eight deeper than 0.1 eV were 0.3 off and the worst 1.2."}, "notes": ["Charges from +1 to −1 were calculated, in a supercell of 54 atoms whose images lie 11.4 Å apart. There, at one mean-value k-point, away from Γ, VASP relaxed seven defect structures with PBEsol, and then, with r²SCAN+rVV10, the best at each charge that the defect held. A relaxation stops, often at its first step in the second functional, once it is predicted to gain under 4 meV more in the first or 8 meV in the second, and that gain is counted. One that runs out of steps may have up to 50 meV left. The size correction (after Kumagai and Oba) uses a static permittivity of 7 to 58 by axis.", "A DX centre isn't ruled out, since the search has missed that deep state of charge −1 in other such donors. Only the nearest neighbours are listed, so longer bonds may be left out.", "A shallow level's depth isn't the hybrid's own, since the model takes its mass and permittivity from the study in r²SCAN."], "caution": "Some of these results are doubtful; see the notes after them.", "values": {"host_band_gap_eV": 0.96, "stable_charges": [1, 0], "further_charges_may_be_stable": true, "transition_levels": [{"charges": "+1/0", "above_valence_band_eV": 0.96, "below_conduction_band_eV": 0.0, "kind": "shallow donor"}]}, "structure": {"cell": {"a": 3.788, "c": 6.183}, "sites": [["Zr", "1a", 0, 0, 0], ["Se", "2d", "1/3", "2/3", 0.2537]], "relaxed_in": "r²SCAN+rVV10", "starting_structure": "a calculated one from the Materials Project"}, "ground_state": {"method": "r²SCAN+rVV10", "program": "our DFT code", "energy_above_hull_meV_per_atom": 0, "magnetic_order": "none"}, "notes_on_the_results": {"notes": ["VASP then ran HSE06 on two of the defect's structures and on the perfect cell, with the atoms held. Those are the states that were stable in r²SCAN or might become so, and the hybrid hasn't tested any other charge. The valence-band top is the perfect cell's highest level, moved by r²SCAN's step from its k-point to the true top, and the gap of 1.0 eV is HSE06's by our DFT code.", "As the Fermi level rises through the gap, the defect's charge goes from +1 to 0. (+1/0) is shallow: no deeper state of its electron was found, and a hydrogen-like model with a calculated band mass of 0.53 free-electron masses binds it by under 0.01 eV. No negative state was found to be stable in the gap.", "Counting from the valence-band top, the study from r²SCAN+rVV10's energies, in the same gap, has (+1/0) shallow, under 0.01 eV from the conduction-band bottom by a hydrogen-like model.", "At a charge of +1, it has 3 Zr at 2.33 to 2.39 Å, where Se had 3 Zr at 2.69 Å, and lies 0.8 Å off the site.", "In HSE06 some of the charge is in a band at a charge of 0, so that state is left out.", "These further numbers aren't settled. A state at a charge of 0 isn't counted, since some of the charge is in a band. If it is counted, then by HSE06's own states, at +1 and 0, (+1/0) lies 0.08 eV inside the conduction band. The energy of so spread an electron depends on the cell. At its one k-point, the perfect crystal's lowest empty level lies 0.30 eV above the conduction-band bottom, and the electron gains up to 0.09 eV by exchange with itself.", "The remaining notes are on the crystal's structure and ground state.", "At its size, the gap in r²SCAN+rVV10 is typically 20 to 40% too narrow, by our tests, and can be under half the real one."]}, "run_times": {"this_property": ["Our DFT code, r²SCAN single point, 2 runs (3 atoms): 5 s (144 k-points) and 7 s (576 k-points) on 4 vCPUs (Intel Xeon).", "Our DFT code, r²SCAN single point with band energies, 4 runs (3 atoms): from 4 s (320 k-points, bands at 12 k-points) to 9 s (320 k-points, bands at 33 k-points) on 4 vCPUs, summing to 25 s.", "Our DFT code, HSE06 single point with band energies (3 atoms, 240 k-points, bands at 3 k-points): 26 s on 16 vCPUs (AMD EPYC).", "Our DFT code, r²SCAN DFPT Γ-point phonons, permittivity and Born charges with their ground state (3 atoms, 320 k-points, 1,352-point k-mesh for the density and further k-points of its own for the field's response): 45 s on 4 vCPUs (AMD EPYC).", "pydefect, finite-size charge corrections, 9 runs: 2 to 3 s each on 4 vCPUs, summing to 22 s.", "Its runs, timed or not, include those on the perfect crystal, and the semilocal search for the defect's structures."]}}